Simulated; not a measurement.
{"formula": "Zr2Ti4Au3N3", "space_group": "C2/c", "property": "plasma frequency and Fermi velocity", "method": {"name": "r²SCAN", "program": "The DFT code and BoltzTraP2 26.3.1", "known_error": "In our tests on 28 metals, its plasma frequencies missed the measured ones by 13% in the median and were mostly too high, most of all in the magnets Fe and FeSn, at 1.7 and 2.6 times the measured."}, "notes": ["BoltzTraP2 interpolated the bands from 3852 irreducible k-points. The sums over the Fermi surface are at 300 K, without spin–orbit coupling. The plasma frequency is Drude's, unscreened. All electrons are taken to have one mean free path λ, which isn't calculated. Correlations that make electrons heavier are left out."], "values": {"plasma_frequency_eV": 3.17, "rms_fermi_velocity_1e5_m_per_s": 3.3, "resistivity_times_mean_free_path_1e-16_ohm_m2": 17.4, "lowest_plasma_frequency_eV": 1.74, "highest_plasma_frequency_eV": 3.8, "resistivity_times_mean_free_path_along_best_axis_1e-16_ohm_m2": 12.3, "resistivity_times_mean_free_path_along_worst_axis_1e-16_ohm_m2": 46.9}, "structure": {"cell": {"a": 9.397, "b": 5.425, "c": 13.786, "beta": 103.23}, "sites": [["Zr", "8f", 0.0459, 0.0817, 0.8949], ["Ti", "8f", 0.1092, 0.4107, 0.0782], ["Ti", "8f", 0.227, 0.4195, 0.4219], ["Au", "4e", 0, 0.5045, 0.25], ["Au", "8f", 0.2061, 0.1233, 0.2507], ["N", "4c", 0.25, 0.25, 0], ["N", "8f", 0.0842, 0.2523, 0.4999]], "relaxed_in": "r²SCAN", "starting_structure": "a calculated one from the Open Quantum Materials Database"}, "ground_state": {"method": "r²SCAN", "program": "dft", "energy_above_hull_meV_per_atom": 72, "magnetic_order": "none"}, "notes_on_the_results": {"notes": ["The plasma frequency is 3.80 eV along a, 3.57 along b and 1.74 normal to the ab plane, with a root mean square of 3.17. On their own k-mesh, these sums have 0.50 states per eV and atom at the Fermi level.", "The resistivity times λ is 12.3 × 10⁻¹⁶ Ω m² along a, 14.2 along b and 46.9 normal to the ab plane, with a harmonic mean of 17.4."]}, "run_times": {"this_property": ["r²SCAN single point with band energies, 13 runs (24 atoms, 144 k-points): from 35 s (bands at 70 k-points) to 3.5 min (bands at 963 k-points) on 16 vCPUs, summing to 22 min.", "BoltzTraP2, band interpolation and Boltzmann transport, 4 runs (24 atoms): from 3 s (11 bands, 70 irreducible k-points) to 11 s (12 bands, 1,214 irreducible k-points) on 4 vCPUs (AMD EPYC), summing to 22 s.", "BoltzTraP2, band interpolation and Boltzmann transport (24 atoms, 12 bands, 3,852 irreducible k-points): 31 s on 32 vCPUs (AMD EPYC).", "Together these used 6.1 vCPU-hours."]}}